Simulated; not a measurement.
{"formula": "ScOsGe", "space_group": "P-62m", "property": "phonon-limited electrical resistivity", "method": {"name": "Harmonic phonons and their coupling to the electrons by linear response in PBEsol, with spin–orbit coupling, and then the Boltzmann equation, whose result our own script scales to the converged plasma energy", "program": "dft", "known_error": "In our tests on 16 heavy metals it gave 0.6 to 1.3 times the measured resistivities, and typically 0.85 times."}, "notes": ["The mesh of phonons stands for a supercell 14 Å wide. The electrons' smearing of 0.4 eV, with which the phonons were calculated, can hide a weak charge-density wave. For the sums over the Fermi surface, the phonons and their coupling were interpolated onto a much denser mesh.", "The resistivity that is given without an axis is the inverse of the conductivity's mean over directions, the mean free path is a mean too, and the plasma energy a root mean square.", "In our tests on 19 superconductors, which were without spin–orbit coupling, λ in PBEsol missed the value inferred from experiment by a factor of 1.4 on average.", "It's in PBEsol since we don't run r²SCAN's linear response with spin–orbit coupling."], "caution": "Some of these results are doubtful; see the notes after them.", "values": {"resistivity_300K_microohm_cm": 98, "resistivity_by_axis_300K_microohm_cm": {"a": 530, "c": 37}, "resistivity_rise_300K_percent_per_K": 0.37, "resistivity_77K_microohm_cm": 15, "resistivity_of_8nm_wire_along_best_of_three_axes_300K_microohm_cm": 43, "current_weighted_mean_free_path_300K_nm": 3.6, "drude_lifetime_300K_fs": 8.4, "electronic_thermal_conductivity_by_wiedemann_franz_300K_W_per_m_K": 7.5, "plasma_energy_eV": 2.4, "plasma_energy_by_axis_eV": {"a": 0.97, "c": 4.0}, "root_mean_square_fermi_speed_1e6_m_per_s": 0.34, "states_of_both_spins_at_fermi_level_per_eV_per_atom": 0.3, "electron_phonon_coupling_lambda": 0.37, "transport_electron_phonon_coupling": 0.52, "phonon_energy_below_which_half_of_the_transport_coupling_lies_meV": 16, "phonon_energy_below_which_half_of_the_resistivity_at_77K_lies_meV": 14}, "structure": {"cell": {"a": 6.966, "c": 3.44}, "sites": [["Sc", "3f", 0.4011, 0, 0], ["Os", "3g", 0.7449, 0, 0.5], ["Ge", "1a", 0, 0, 0], ["Ge", "2d", "1/3", "2/3", 0.5]], "relaxed_in": "r²SCAN", "starting_structure": "a calculated one from the Materials Project"}, "ground_state": {"method": "r²SCAN", "program": "dft", "energy_above_hull_meV_per_atom": 0, "magnetic_order": "none"}, "notes_on_the_results": {"notes": ["The values aren't for the structure given, but for the one to which it relaxes again in PBEsol without spin–orbit coupling, where its volume is 1.8% smaller.", "In μΩ cm, the resistivity is 1207 times the transport coupling, λ_tr, over the square of the plasma energy in eV, times 0.95 for how fully 300 K excites the phonons, and times 0.97 for the rest: the current favours the states that scatter least, and the bands change within kT of the Fermi level. The rise with temperature and the value at 77 K are by Ziman's formula, which at 77 K lay 10 to 80% above the full Boltzmann equation in our tests.", "The wire is a square one along c, the best of three directions at right angles, whose walls scatter every electron diffusely. Wires in other directions may differ: in our two tests on cubic metals, they gave up to 7% more in NiAl, and about twice as much in ReO₃.", "The mean free path isn't scaled to the converged plasma energy, and its convergence with the mesh for the Fermi surface wasn't checked. With an eighth of the points on the mesh for the Fermi surface, the resistivity comes out 3% lower, and changes by up to 3% along single directions, and the wire's differs by 3%. The full mesh's density of states is within 3% of the converged one. The phonons' own mesh wasn't refined."]}, "run_times": {"this_property": ["PBEsol single point, 2 runs (9 atoms): 6 s (112 k-points) and 13 s (735 k-points) on 4 vCPUs (AMD EPYC).", "PBEsol relaxation (9 atoms, 297 k-points, 7 steps): 22 s on 4 vCPUs (AMD EPYC).", "PBEsol+SOC DFPT electron–phonon coupling with its ground state, Boltzmann resistivity and Eliashberg equations (9 atoms, 128 k-points, 16-point q-mesh, 3,456-point fine k- and q-mesh): 22 min on 60 vCPUs (Intel Xeon).", "Together these used 22 vCPU-hours."]}}